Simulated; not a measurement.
{"material": "amorphous La₂Si₂O₇", "defect": "electrons trapped by the film itself, singly and as a closed-shell pair", "method": "These results are calculated by density functional theory, in the hybrid HSE06 unless a key names another functional. The film is modelled by 6 periodic cells, with no surface, which were chosen from 8 for a low energy, a wide gap and few dangling bonds. First the learned potential PET-MAD-S 1.6 quenched them from the melt at about 70 K/ps, with springs to keep hot anions from pairing. r²SCAN then aged each by keeping whichever of over 100 local disturbances lowered it, and r²SCAN+rVV10 relaxed it to zero stress. Plain r²SCAN then relaxed its atoms once more. Each site is one cell, with the deepest trap that was found in it at each charge. A pair can lie elsewhere than a single carrier, or switch several bonds, so U needn't be one trap's. Our plane-wave PAW DFT code relaxed each charge at fixed volume and spin, first in r²SCAN (500 eV) from distorted starts and from the neighbouring charges' structures, and then in HSE06 (450 eV) from the best of those, at Γ. Spin–orbit coupling and zero-point motion are left out. Charged cells have Kumagai and Oba's correction, and vertical levels that of Gake et al., both in our own code, with the film's dielectric constants from perturbation theory in r²SCAN, at Γ in one to three of its cells.", "known_error": "In our tests, mostly on vacancies, H and main-group guests in oxides and nitrides, a site's thermodynamic level in HSE06 moved by 0.05 eV in VASP at the same structures (root mean square), by 0.2 in a cell four times as large, and by 0.2 with 60% more starts, which moved a mean of six sites by 0.1. Most hardly moved, and a few by 1 eV or more. Those starts moved HSE06's vertical levels by 0.4 eV, and formation energies in both HSE06 and r²SCAN by 0.2, apart from two sites in Si₃N₄. Where we compared them, HSE06's gaps of such cells lay from about 1.5 eV under measured ones (SiO₂ and AlN) to about 1 over (Nb₂O₅), so whether a level near an edge is in a real film's gap isn't settled.", "check_against_measurements": "In HSE06, eleven vertical levels in amorphous oxides were 0.9 eV from measured absorption, photoemission and detrapping energies (root mean square), which misses our bar of 0.6, though an absorption also has the attraction that these leave out. The error in a change was 1.2 eV, against 2.1 for predicting none. HSE06's thermodynamic levels in two silicate glasses failed against redox potentials in melts: under 80% of pairs were in order, and changes were worse than predicting none. A melt compensates each charge and these cells don't, and the errors follow the defect's charge, by about 1 eV for each unit.", "definitions": "A level is the Fermi level at which two relaxed charges are equal in energy, whatever barrier lies between them. A vertical level keeps the atoms of its first charge, and has no attraction between electron and hole. Each method's edges are its own highest filled and lowest empty levels of the same cell with nothing added. They can be tail states, and they and the film's own traps can lie on the miscoordinated atoms that a fast quench leaves. U is the level at which a charge gains an electron less that at which it loses one. A carrier counts as spread if under about half of it lies in a sphere of 15 atoms' volume. So small a cell can't hold a shallow, hydrogen-like state. A state with no unpaired electron is spin-restricted. Each method has its own state of each charge, which is the lowest that it found, except that one with a spread carrier has to be 0.7 eV lower to count. Charges that weren't tried can be lower, as the film itself can trap further carriers. A bond is any contact within 0.45 Å of the covalent radii's sum that no third atom bridges at over 80°. An atom's spin or share is that in its Voronoi cell.", "charges_tried": ["0", "−1", "−2"], "site": "3 of 6", "the_host_cells_atoms_by_number_of_bonds_in_r2scan": {"La": {"6": 5, "7": 5, "8": 8, "9": 2}, "O": {"2": 6, "3": 41, "4": 23}, "Si": {"4": 20}}, "structure_before_relaxing_made_from_the_r2scan_host": {"lattice_angstrom": [[11.81, 0.289, 0.08], [0.31, 12.136, 0.123], [0.08, 0.119, 11.095]], "positions_angstrom": {"La1": [2.9, 0.61, 9.01], "La2": [9.07, 11.28, 7.89], "La3": [2.31, 6.81, 6.13], "La4": [4.66, 9.2, 4.37], "La5": [11.25, 7.56, 8.66], "La6": [0.6, 5.82, 1.47], "La7": [6.81, 10.69, 10.8], "La8": [9.57, 10.45, 2.65], "La9": [7.9, 5.48, 3.85], "La10": [0.97, 10.53, 6.26], "La11": [8.56, 6.99, 11.6], "La12": [9.14, 1.71, 4.58], "La13": [5.06, 5.18, 8.79], "La14": [9.19, 1.2, 11.03], "La15": [0.87, 11.96, 1.95], "La16": [0.75, 3.51, 7.18], "La17": [2.43, 9.13, 9.3], "La18": [5.68, 0.38, 2.59], "La19": [8.43, 3.97, 7.58], "La20": [3.41, 3.12, 1.04], "O21": [3.61, 7.03, 4.22], "O22": [7.1, 0.71, 9.63], "O23": [8.94, 7.86, 9.38], "O24": [3.94, 8.6, 0.26], "O25": [1.64, 11.87, 4.22], "O26": [6.65, 7.6, 4.76], "O27": [5.0, 1.09, 6.69], "O28": [6.82, 0.6, 4.6], "O29": [8.92, 9.14, 4.76], "O30": [3.34, 6.92, 8.65], "O31": [2.51, 10.79, 0.04], "O32": [4.67, 9.29, 6.69], "O33": [6.91, 8.97, 8.21], "O34": [2.03, 9.01, 4.79], "O35": [6.86, 9.89, 3.4], "O36": [3.17, 5.23, 2.19], "O37": [11.98, 10.16, 3.12], "O38": [2.94, 4.69, 10.07], "O39": [4.77, 1.83, 10.42], "O40": [10.56, 5.8, 10.9], "O41": [9.24, 3.58, 9.91], "O42": [4.37, 11.6, 4.32], "O43": [10.91, 11.25, 0.69], "O44": [5.34, 5.19, 3.84], "O45": [10.7, 5.78, 3.21], "O46": [1.29, 7.5, 2.7], "O47": [10.44, 9.49, 6.88], "O48": [10.03, 0.85, 8.82], "O49": [5.5, 2.84, 2.14], "O50": [9.65, 4.89, 5.37], "O51": [5.05, 7.22, 2.17], "O52": [1.03, 3.55, 1.19], "O53": [6.73, 11.1, 6.85], "O54": [10.39, 2.67, 6.82], "O55": [5.1, 10.7, 8.98], "O56": [7.32, 4.92, 1.54], "O57": [7.09, 2.51, 0.25], "O58": [8.72, 7.52, 6.82], "O59": [2.34, 10.97, 8.01], "O60": [1.3, 5.56, 8.09], "O61": [6.45, 3.23, 8.85], "O62": [10.83, 12.27, 6.54], "O63": [1.3, 6.91, 10.31], "O64": [0.58, 4.98, 5.29], "O65": [9.18, 10.7, 10.1], "O66": [11.88, 3.7, 9.9], "O67": [11.14, 1.9, 0.81], "O68": [4.91, 10.83, 1.3], "O69": [2.7, 1.45, 5.34], "O70": [0.65, 1.19, 7.76], "O71": [4.4, 5.44, 6.44], "O72": [7.17, 6.17, 8.38], "O73": [11.66, 9.65, 9.78], "O74": [9.96, 8.83, 0.77], "O75": [7.87, 11.76, 1.43], "O76": [10.86, 7.32, 5.41], "O77": [6.65, 8.42, 11.42], "O78": [1.23, 8.38, 7.42], "O79": [2.95, 1.18, 2.58], "O80": [3.14, 2.72, 7.54], "O81": [4.57, 3.16, 5.2], "O82": [2.78, 9.71, 2.43], "O83": [7.78, 1.22, 6.79], "O84": [5.24, 6.3, 10.8], "O85": [10.06, 0.36, 3.17], "O86": [8.05, 2.83, 2.81], "O87": [6.83, 4.41, 5.77], "O88": [8.32, 7.65, 2.77], "O89": [1.84, 1.67, 10.84], "O90": [10.46, 5.19, 8.32], "Si91": [5.71, 10.0, 7.66], "Si92": [2.77, 0.45, 4.03], "Si93": [7.58, 8.55, 3.9], "Si94": [3.86, 2.16, 6.22], "Si95": [6.98, 3.34, 1.68], "Si96": [10.54, 10.11, 10.84], "Si97": [2.23, 5.96, 9.38], "Si98": [3.55, 10.04, 1.01], "Si99": [6.31, 2.08, 9.98], "Si100": [10.89, 1.29, 7.54], "Si101": [7.85, 7.6, 8.21], "Si102": [5.18, 7.51, 0.56], "Si103": [0.5, 2.51, 0.08], "Si104": [10.47, 4.58, 9.84], "Si105": [1.49, 8.96, 3.25], "Si106": [4.2, 6.11, 3.05], "Si107": [10.94, 5.74, 4.8], "Si108": [9.76, 8.39, 5.94], "Si109": [5.27, 4.61, 5.38], "Si110": [6.45, 0.54, 6.17]}}, "gap_in_hse06_ev": 5.94, "gap_in_r2scan_ev": 4.68, "levels": [{"charges": "0/−1", "above_valence_edge_in_hse06_ev": 5.28, "below_conduction_edge_in_hse06_ev": 0.66, "above_valence_edge_in_r2scan_ev": 4.37}, {"charges": "−1/−2", "above_valence_edge_in_hse06_ev": 5.29, "below_conduction_edge_in_hse06_ev": 0.64, "above_valence_edge_in_r2scan_ev": 4.38}, {"charges": "0/−2", "above_valence_edge_in_hse06_ev": 5.28, "below_conduction_edge_in_hse06_ev": 0.65, "above_valence_edge_in_r2scan_ev": 4.37}], "vertical_levels": [{"from_charge": "−1", "to_charge": "0", "above_valence_edge_in_hse06_ev": 4.05, "below_conduction_edge_in_hse06_ev": 1.89}, {"from_charge": "−1", "to_charge": "−2", "above_valence_edge_in_hse06_ev": 6.43, "below_conduction_edge_in_hse06_ev": -0.49, "notes_on_hse06": ["Here it lies within the conduction band."]}, {"from_charge": "−2", "to_charge": "−1", "above_valence_edge_in_hse06_ev": 2.19, "below_conduction_edge_in_hse06_ev": 3.75}], "u_by_charge_in_hse06_ev": {"−1": 0.02}, "states_in_hse06": [{"charge": "0", "unpaired_electrons": 0, "lowest_of_the_charges_tried_at_fermi_levels": "below 5.28 eV", "unpaired_electrons_tried_in_either_method": [0], "starts": {"HSE06": 1, "r²SCAN": 2}, "largest_force_ev_per_angstrom": 0.031}, {"charge": "−1", "unpaired_electrons": 1, "carriers": "bound", "lowest_of_the_charges_tried_at_fermi_levels": "above 5.28 eV and below 5.29 eV", "correction_included_in_hse06_ev": 0.13, "atoms_with_most_spin": [{"atom": "La12", "spin": 0.35, "bonds": "O at 2.20, O at 2.46, O at 2.58, O at 2.60, O at 2.74, O at 2.89 Å"}, {"atom": "La8", "spin": 0.13, "bonds": "O at 2.31, O at 2.46, O at 2.51, O at 2.52, O at 2.54, O at 2.54, O at 2.75 Å"}], "other_minima": [{"uncorrected_energy_over_this_in_hse06_ev": 0.61, "unpaired_electrons": 1}, {"uncorrected_energy_over_this_in_hse06_ev": 1.23, "unpaired_electrons": 1}], "unpaired_electrons_tried_in_either_method": [1], "starts": {"HSE06": 7, "r²SCAN": 13}, "largest_force_ev_per_angstrom": 0.015, "relaxed_positions_of_atoms_that_moved_over_0.15_angstrom": {"La9": [8.02, 5.25, 3.82], "La12": [9.1, 1.48, 4.6], "O28": [6.61, 0.74, 4.61], "O29": [9.02, 8.9, 4.61], "O35": [6.95, 9.76, 3.33], "O50": [9.7, 4.97, 5.5], "O73": [11.58, 9.53, 9.88], "O74": [9.76, 8.84, 0.83], "O76": [10.99, 7.31, 5.51], "O85": [10.17, 0.44, 2.98], "O88": [8.19, 7.36, 2.75], "Si93": [7.59, 8.38, 3.86]}}, {"charge": "−2", "unpaired_electrons": 0, "carriers": "bound", "lowest_of_the_charges_tried_at_fermi_levels": "above 5.29 eV", "correction_included_in_hse06_ev": 0.43, "trapped_pairs": [{"what": "a pair of electrons", "mainly_on": [{"atom": "Si100", "share": 0.44, "bonds": "O at 1.65, O at 1.65, O at 1.71, La at 3.16 Å"}]}], "unpaired_electrons_tried_in_either_method": [0], "starts": {"HSE06": 1, "r²SCAN": 19}, "largest_force_ev_per_angstrom": 0.023, "relaxed_positions_of_atoms_that_moved_over_0.15_angstrom": {"La2": [9.15, 11.37, 7.61], "La8": [9.56, 10.67, 2.92], "La9": [7.98, 5.28, 3.86], "La10": [0.87, 10.43, 6.18], "La12": [9.26, 1.6, 4.56], "La19": [8.53, 3.62, 7.62], "O28": [6.61, 0.77, 4.57], "O29": [9.04, 8.8, 4.61], "O33": [7.0, 9.1, 8.17], "O35": [6.97, 9.78, 3.36], "O46": [1.3, 7.59, 2.54], "O48": [9.86, 1.06, 8.72], "O50": [9.75, 4.74, 5.41], "O54": [10.61, 2.38, 6.66], "O62": [9.57, 11.62, 5.26], "O65": [9.25, 10.79, 9.99], "O66": [11.94, 3.86, 9.93], "O67": [11.24, 1.86, 0.58], "O70": [0.7, 1.33, 8.2], "O72": [7.08, 6.34, 8.54], "O73": [11.6, 9.45, 9.98], "O74": [9.62, 8.93, 0.84], "O76": [10.92, 7.17, 5.59], "O83": [7.7, 1.39, 6.76], "O85": [10.21, 0.63, 2.79], "O88": [8.15, 7.35, 2.72], "O89": [1.98, 1.81, 10.8], "Si93": [7.6, 8.39, 3.84], "Si100": [11.1, 1.06, 7.63]}}]}